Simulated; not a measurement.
{"formula": "Cs2MoBr2F4", "space_group": "I4/mmm", "property": "magnetic ground state among collinear orders", "method": {"name": "r²SCAN+U+rVV10 (U = 2.7 eV on Mo)", "program": "dft", "known_error": "On oxides and halides with a U in our tests, it told rightly whether a magnet has a net moment or is an antiferromagnet in 158 of 184, missed measured ordered moments by 0.3 μB on average, and gave an order to 10 of 11 that really have none. Its competing phases and elements may have used any of our builds. Put on one zero, their energies agreed within 0.13 meV per atom in nine of ten, but about one magnetic run in fifty ended in another state."}, "notes": ["The moments are spins alone, and a site's is that within a sphere whose radius is about 0.4 of its atom's shortest bond. That holds only a third to three quarters of a 4d or 5d ion's spin."], "caution": "Some of these results are doubtful; see the notes after them.", "structure": {"cell": {"a": 7.13, "c": 8.741}, "sites": [["Cs", "4d", 0, 0.5, 0.25], ["Mo", "2a", 0, 0, 0], ["Br", "4e", 0, 0, 0.296], ["F", "8h", 0.1925, 0.1925, 0]], "relaxed_in": "r²SCAN+U+rVV10 (U = 2.7 eV on Mo)", "starting_structure": "a calculated one from the Alexandria database"}, "values": {"magnetic_order": "antiferromagnetic", "kind_of_order_is_decided_in_this_method": true, "net_moment_μB_per_formula_unit": 0.0, "site_moments_μB": {"Mo": [1.06, -1.06]}, "list_of_orders": [{"order": "the ground state's order (spins opposed in all of the Mo–Mo pairs at 6.67 Å and none at 7.13 Å)", "energy_meV_per_magnetic_atom": -0.9}, {"order": "spins opposed in half of the Mo–Mo pairs at 6.67 Å and half at 7.13 Å", "energy_meV_per_magnetic_atom": -0.8}, {"order": "spins opposed in half of the Mo–Mo pairs at 6.67 Å and all at 7.13 Å", "energy_meV_per_magnetic_atom": -0.4}, {"order": "parallel spins", "energy_meV_per_magnetic_atom": 0}]}, "ground_state": {"method": "r²SCAN+U+rVV10", "program": "dft", "energy_above_hull_meV_per_atom": 10}, "notes_on_the_results": {"notes": ["By their coarse meshes of k-points, the list's energies can be several meV off.", "The lowest orders that were compared lie within 1 meV per magnetic atom of each other, so in this method the crystal would order only below about 10 K, if at all, unless other pairs of spins couple more strongly.", "Spins are opposed in all of the Mo–Mo pairs at 6.67 Å and in none at 7.13 Å. The spins form alternating (001) layers, 4.4 Å apart. With its spins parallel, the net moment is 2.00 μB per formula unit, which counts the spin outside the spheres too.", "This is the lowest state found from five collinear starts. The list's distances and energies, per Mo, are from rougher runs with fewer k-points, on the structure relaxed from parallel spins. With the full k-points, and relaxed only where that promised a gain, this state lies 0.9 meV per Mo below parallel spins. Relaxing this order promised next to no gain, so its structure is the one to which the parallel start relaxed. The list leaves out the state without moments, which lies at +1984.", "The electrons with a U may settle in several states, and this is the lowest that a search found in this cell.", "The gap in r²SCAN+U+rVV10 may be too narrow, but a U on Mo or W can also open a gap in a crystal that is really a metal."]}}